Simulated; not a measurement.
{"formula": "Cu4Au2Al", "space_group": "Cmmm", "property": "electric field gradients and quadrupole couplings", "method": {"name": "r²SCAN", "program": "dft", "known_error": "These runs use's own PAW data, which differ from the ground state's."}, "notes": ["The gradients are for atoms at rest. Vzz is the tensor's principal value of largest size. A coupling is the size of eQVzz/h, for the isotope's tabulated quadrupole moment Q (Stone, IAEA, INDC(NDS)-0833, 2021). A site's number counts its element's sites in the structure's order.", "Spin–orbit coupling is left out, which can move the gradients at and beside Au. In our tests it moved some heavy elements' by next to nothing, and Bi's in Bi₂Se₃ by over half."], "caution": "Some of these results are doubtful; see the notes after them.", "structure": {"cell": {"a": 6.903, "b": 8.126, "c": 3.539}, "sites": [["Cu", "4e", 0.25, 0.25, 0], ["Cu", "4j", 0, 0.2299, 0.5], ["Au", "4h", 0.2903, 0, 0.5], ["Al", "2a", 0, 0, 0]], "relaxed_in": "r²SCAN", "starting_structure": "a calculated one from the Alexandria database"}, "values": {"sites": {"Cu1": {"Vzz_1e21_V_per_m2": -1.53, "asymmetry": 0.06, "isotope": "63Cu", "quadrupole_coupling_size_MHz": 8.16, "highest_NQR_line_MHz": 4.08}, "Cu2": {"Vzz_1e21_V_per_m2": -1.9, "asymmetry": 0.78, "isotope": "63Cu", "quadrupole_coupling_size_MHz": 10.1, "highest_NQR_line_MHz": 5.54}, "Au": {"Vzz_1e21_V_per_m2": 17.3, "asymmetry": 0.79, "Vzz_axis": "along c", "isotope": "197Au", "quadrupole_coupling_size_MHz": 229, "highest_NQR_line_MHz": 126}, "Al": {"Vzz_1e21_V_per_m2": -1.58, "asymmetry": 0.29, "isotope": "27Al", "quadrupole_coupling_size_MHz": 5.59, "highest_NQR_line_MHz": 1.65}}}, "ground_state": {"method": "r²SCAN", "program": "dft", "energy_above_hull_meV_per_atom": 63, "magnetic_order": "none"}, "notes_on_the_results": {"notes": ["By Löwdin's projections in the DFT code, Au's d orbitals hold 9.69 electrons, and dxy + dx²−y² − (dxz + dyz)/2 − dz² is −0.02, with z along the axis of Vzz. These counts move charge from anions to cations, so they compare only between sites with like neighbours, and to about 0.03 electron. A positive imbalance makes Vzz more positive, but uneven p orbitals, which aren't counted, often outweigh it.", "The gradient at Au is less sure than the known error says. Those of linear gold(I) were 11 to 38% too small, and those of square-planar gold(III) up to 1.9 mm/s off, most of all where the measured one is near zero.", "At Cu1, Cu2 and Al, a coarser mesh of k-points may change the gradient by up to a quarter, or by 0.04 × 10²¹ V/m² where it is small."]}, "run_times": {"this_property": ["r²SCAN single point with electric field gradients (7 atoms, 4,056 k-points): 3.3 min on 4 vCPUs (Intel Xeon).", "r²SCAN single point with electric field gradients on a coarser k-mesh as a check (7 atoms, 1,800 k-points): 55 s on 4 vCPUs (Intel Xeon).", "r²SCAN single point (7 atoms, 882 k-points): 35 s on 4 vCPUs (AMD EPYC).", "Together these used 19 vCPU-minutes."]}}